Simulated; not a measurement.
{"formula": "Ti3GaC", "space_group": "Cmcm", "property": "relaxed structure and formation energy", "method": {"name": "r²SCAN", "program": "dft", "known_error": "On alloys and other crystals with few anions or none in our tests, it missed measured formation enthalpies by 0.05 eV per atom and volumes by 1.5% on average. Its competing phases and elements may have used one too. Put on one zero, their energies agreed within 0.13 meV per atom in nine of ten, but about one magnetic run in fifty ended in another state."}, "notes": ["A learned potential took the relaxation's first steps, and DFT finished it. No distortion of lower symmetry was looked for, except any that an order of spins or orbitals brings, so the crystal may be unstable against one.", "The hull is built from a list of measured and predicted phases of these elements, in the same method. Most of those were relaxed by a learned potential and then loosely by DFT, which in a few left the potential's cell as it was.", "In our tests the cohesive energies of 22 transition metals missed by 0.4 eV per atom on average, and a compound carries its elements' errors in proportion.", "The states at the Fermi level are averaged over about 0.1 eV.", "A label such as Ti1 counts that element's sites, in the structure's order.", "The formation energy is relative to ω-Ti (lower in r²SCAN than its usual form), α-Ga and graphite."], "structure": {"cell": {"a": 3.132, "b": 10.676, "c": 8.406}, "sites": [["Ti", "4c", 0, 0.0394, 0.25], ["Ti", "8f", 0, 0.3723, 0.0406], ["Ga", "4c", 0, 0.7489, 0.25], ["C", "4a", 0, 0, 0]], "relaxed_in": "r²SCAN", "before_relaxation": {"source": "a calculated one from the Open Quantum Materials Database", "space_group": "Cmcm", "cell": {"a": 3.141, "b": 10.688, "c": 8.431}, "sites": [["Ti", "4c", 0, 0.0387, 0.25], ["Ti", "8f", 0, 0.3724, 0.041], ["Ga", "4c", 0, 0.7485, 0.25], ["C", "4a", 0, 0, 0]]}}, "values": {"formation_energy_eV_per_atom": -0.758, "energy_above_hull_meV_per_atom": 0, "cohesive_energy_eV_per_atom": 5.66, "band_gap_eV": 0.0, "states_at_fermi_level_per_eV_per_atom": 0.63, "unenhanced_sommerfeld_coefficient_mJ_per_K2_per_mol_of_atoms": 1.48, "density_g_per_cm3": 5.33, "volume_Å3_per_atom": 14.05, "magnetic_order": "none", "dimensions_of_bonding": 3, "is_polar": false, "nearest_neighbours_Å": {"Ti–C": 2.1, "Ti–Ga": 2.7}, "neighbours": {"Ti1": "2 C at 2.14 Å (157° apart), 3 Ga (2 at 2.73 and 1 at 3.10 Å) and 10 Ti (4 at 2.95, 4 at 3.05 and 2 at 3.13 Å)", "Ti2": "2 C at 2.10 Å (96° apart), 3 Ga (2 at 2.70 and 1 at 2.76 Å) and 9 Ti at 2.81 to 3.13 Å", "Ga": "9 Ti (8 at 2.70 to 2.76 and 1 at 3.10 Å) and 2 Ga at 3.13 Å", "C": "6 Ti (4 at 2.10 and 2 at 2.14 Å) [CTi₆ octahedron, angles 84 to 96°]"}, "lowest_mixture_of_other_formulas": [{"formula": "Ti5Ga3", "space_group": "I4/mcm", "share_of_atoms": 0.457, "formation_energy_eV_per_atom": -0.507, "structure_is_from": "the Materials Project"}, {"formula": "Ti3C2", "space_group": "Fddd", "share_of_atoms": 0.429, "formation_energy_eV_per_atom": -0.903, "structure_is_from": "Alexandria"}, {"formula": "Ti2GaC", "space_group": "P6_3/mmc", "share_of_atoms": 0.114, "formation_energy_eV_per_atom": -0.852, "structure_is_from": "the Materials Project"}], "energy_above_that_mixture_meV_per_atom": -41}, "notes_on_the_results": {"notes": ["Learned potentials relaxed some other structures of this formula and put them higher, and DFT didn't calculate them. The nearest is in space group Pm-3m, and is estimated to lie about 60 meV per atom higher.", "The relaxed crystal is itself among the listed phases, one from OQMD.", "No lower state came from starting with parallel or opposed spins."]}, "run_times": {"relaxation_and_ground_state": ["The learned potential PET-MAD, first guess at the structure, which DFT may not use (10 atoms): 9 s on 4 vCPUs (Intel Xeon).", "r²SCAN single point, 11 runs: from 7 s (10 atoms, 80 k-points, spin-polarised) to 41 s (20 atoms, 144 k-points, spin-polarised, light settings) on 4 vCPUs, summing to 4.2 min.", "r²SCAN relaxation (10 atoms, 288 k-points, 6 steps): 30 s on 4 vCPUs (Intel Xeon Platinum 8488C).", "r²SCAN single point with band energies (10 atoms, 432 k-points, bands at 286 k-points): 86 s on 4 vCPUs (AMD EPYC 7R43).", "Together these used 25 vCPU-minutes."]}}